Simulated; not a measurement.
{"formula": "BaCo4Sb2O12", "space_group": "I4/m", "property": "lattice thermal conductivity", "of": {"temperature_K": 300}, "method": {"name": "the phonons' Boltzmann equation with three-phonon, four-phonon and isotope scattering, and wave-like tunnelling between branches, on forces from r²SCAN+U", "program": "The DFT code, phono3py 4.13 and FourPhonon 1.3, with our own scripts for the force constants", "known_error": "In our test of r²SCAN near 300 K on 44 crystals that are bonded in three dimensions, it lay typically 13% above single crystals' measured values and 50% above polycrystals', and one in ten was off by a factor of 2."}, "notes": ["The conductivity is a mean over directions, for the perfect lattice as it is at 0 K, whether or not that survives to this temperature.", "The force constants were fitted to the forces in 38 randomly displaced supercells, with Born charges found by perturbation theory with r²SCAN+U.", "The strongest bonds set the cubic forces' share, which says little of a loosely held atom.", "The carriers' medians are weighted by the heat that each mode carries, and that of the free path needn't be the product of the other two. These medians follow whichever modes still carry the heat, so more scattering can raise them.", "The carriers' speed along a direction is only its part that way, and the figures that name no direction are of the mean.", "Branches are counted from the lowest at each wavevector.", "The phonons' mesh has 90 wavevectors, and a listed mode's share of the heat is that of all its equivalent wavevectors together. The modes nearest Γ also stand for the longer waves that the mesh misses, so their shares, and those of the lowest frequencies, depend on the mesh.", "Tunnelling between branches is in the conductivity, and is left out of the shares of the heat and of the medians.", "The crystal is taken as perfectly ordered, and any mixing of its elements on one kind of site, as in a solid solution, would usually lower the conductivity, and greatly if their masses differ widely.", "An element's sites are numbered in the order in which the structure lists them.", "Wavevectors q are in the reciprocal axes of the conventional cell.", "The values leave out spin–orbit coupling.", "The remaining notes are on the crystal's structure and ground state.", "In a compound of low-spin Fe, Co or Ni without moments, the gap in r²SCAN+U can be too wide as well as too narrow."], "structure": {"cell": {"a": 9.834, "c": 8.823}, "sites": [["Ba", "4e", 0, 0, 0.2115], ["Co", "16i", 0.1522, 0.3292, 0.1662], ["Sb", "8h", 0.1601, 0.6463, 0], ["O", "8h", 0.1486, 0.1983, 0], ["O", "8h", 0.1594, 0.4492, 0], ["O", "16i", 0.0402, 0.6708, 0.1741], ["O", "16i", 0.1554, 0.2006, 0.332]], "relaxed_in": "r²SCAN+U (U = 2.3 eV on Co)", "starting_structure": "a guess, made by putting other elements into another crystal's structure, and relaxing or resizing it with learned potentials"}, "values": {"conductivity_W_per_m_K": 11, "conductivity_by_axis_W_per_m_K": {"a": 8.6, "b": 8.6, "c": 17}, "isotopically_pure_conductivity_W_per_m_K": 12, "conductivity_in_100_nm_grains_W_per_m_K": 7.0, "conductivity_by_axis_within_one_100_nm_grain_W_per_m_K": {"a": 4.9, "b": 4.9, "c": 11}, "frequency_below_which_heat_is_carried_in_100_nm_grains_cm-1": {"50%": 121, "90%": 298}, "percent_of_heat_by_the_lowest_three_branches_in_100_nm_grains": 33, "lattice_thermal_diffusivity_mm2_per_s": 4.4, "isochoric_heat_capacity_MJ_per_m3_K": 2.58, "heat_carriers": {"median_free_path_nm": 49, "median_speed_km_per_s": 3.2, "median_lifetime_ps": 15, "percent_of_heat_capacity_that_carries_half_the_heat": 1.1}, "heat_carriers_along_the_best_direction": {"median_speed_km_per_s": 2.4, "median_lifetime_ps": 12, "percent_of_heat_capacity_that_carries_half_the_heat": 1.1}, "heat_carriers_along_the_worst_direction": {"median_speed_km_per_s": 2.4, "median_lifetime_ps": 21, "percent_of_heat_capacity_that_carries_half_the_heat": 0.36}, "frequency_below_which_heat_is_carried_cm-1": {"50%": 71, "90%": 250}, "percent_of_heat_by_frequency_cm-1": {"0 to 50": 27, "50 to 100": 31, "100 to 150": 22, "150 to 200": 8, "200 to 250": 4, "250 to 300": 4, "300 to 350": 3, "over 350": 3}, "percent_of_heat_by_branch": {"1": 21, "2": 20, "3": 10, "4": 1, "5": 1, "6": 2, "7 to 114": 45}, "modes_that_carry_the_most_heat": [{"branch": 2, "at": "q = (1/3, 0, 1/5)", "equivalent_wavevectors": 8, "frequency_cm-1": 52, "speed_km_per_s": 3.3, "lifetime_ps": 41, "percent_of_heat": 5.9}, {"branch": 3, "at": "q = (1/3, 0, 0)", "equivalent_wavevectors": 4, "frequency_cm-1": 63, "speed_km_per_s": 5.8, "lifetime_ps": 21, "percent_of_heat": 5.8}, {"branch": 1, "at": "q = (1/3, 0, 0)", "equivalent_wavevectors": 4, "frequency_cm-1": 34, "speed_km_per_s": 4.9, "lifetime_ps": 27, "percent_of_heat": 5.3}, {"branch": 2, "at": "q = (1/3, 0, 0)", "equivalent_wavevectors": 4, "frequency_cm-1": 42, "speed_km_per_s": 3.2, "lifetime_ps": 60, "percent_of_heat": 5.2}, {"branch": 1, "at": "q = (1/3, 0, 1/5)", "equivalent_wavevectors": 8, "frequency_cm-1": 43, "speed_km_per_s": 3.9, "lifetime_ps": 27, "percent_of_heat": 5.1}, {"branch": 1, "at": "q = (0, 0, 1/5)", "equivalent_wavevectors": 2, "frequency_cm-1": 29, "speed_km_per_s": 3.8, "lifetime_ps": 110, "percent_of_heat": 3.5}, {"branch": 2, "at": "q = (0, 0, 1/5)", "equivalent_wavevectors": 2, "frequency_cm-1": 29, "speed_km_per_s": 3.8, "lifetime_ps": 110, "percent_of_heat": 3.5}, {"branch": 3, "at": "q = (0, 0, 1/5)", "equivalent_wavevectors": 2, "frequency_cm-1": 56, "speed_km_per_s": 5.7, "lifetime_ps": 47, "percent_of_heat": 3.5}], "heat_capacity_weighted_anharmonic_linewidth_percent_of_frequency": 0.59, "cubic_forces_at_classical_thermal_displacements_percent_of_harmonic": 12, "four_phonon_percent_of_heat_carrying_phonons_scattering": 6, "tunnelling_percent_of_conductivity": 3}, "ground_state": {"method": "r²SCAN+U", "program": "dft", "energy_above_hull_meV_per_atom": 7, "magnetic_order": "none"}, "notes_on_the_results": {"notes": ["The conductivity would be 8% higher without four-phonon scattering, and unchanged in the relaxation-time approximation.", "Our own correction for the longest sound waves, which phono3py's mesh samples poorly, gives 16% of the conductivity.", "The grains' walls are taken to scatter every phonon. The conductivity in grains includes 0.37 W/(m K) of tunnelling, which was calculated again with the walls' scattering added to the modes' widths. The values by axis within one grain include tunnelling.", "Tunnelling isn't calculated again for the mean values without four-phonon scattering and with one isotope of each element, but is held at 0.36 W/(m K).", "By the fitted force constants, the lowest optical mode at Γ is 70 cm⁻¹, moving the atoms mostly along c, with 82% of its kinetic energy on Ba; and the lowest mode of the waves that double the cell, at q = (1/2, 1/2, 0), is 59 cm⁻¹, moving the atoms mostly perpendicular to c, with 35% of its kinetic energy on O (16% on O3), 33% on Sb and 31% on Co. A mode can be low because its atoms are heavy, so these shares needn't show which atom is held most loosely.", "A separate calculation of its harmonic spectrum, by frozen waves, found no imaginary mode at its own wavevectors."]}, "run_times": {"this_property": ["Drawing of randomly displaced supercells: 3 s on 4 vCPUs (Intel Xeon).", "r²SCAN+U single point, 42 runs: from 10 s (152 atoms, 1 k-point) to 2.4 min (190 atoms, 2×2×2 k-mesh) on 16 vCPUs (Intel Xeon), summing to 30 min.", "r²SCAN+U DFPT permittivity and Born charges with their ground state (38 atoms, 32 k-points, further k-points of its own for the field's response): 78 s on 16 vCPUs (Intel Xeon).", "phono3py and FourPhonon, phonon Boltzmann transport with three-phonon scattering and randomly sampled four-phonon processes, after a fit of force constants to given forces (38 atoms, 90 three-phonon q-points): 4.4 min on 16 vCPUs (AMD EPYC).", "Together these used 9.4 vCPU-hours."]}}